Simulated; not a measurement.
{"guest": "H", "face": "Ir(211)", "about": "H in place of Ir, from the face inwards. That bears on whether it gathers at the face of a growing film of Ir, or is buried in it. The face was cut from the crystal with a = 3.86 Å. It has (111) terraces three atoms wide, between (100) steps.", "method": "Plane-wave PAW DFT in VASP 6.6.1, with its usual datasets at 450 eV. rev-vdW-DF2 made the structures, from the proposals of the learned potential PET-MAD. RPBE, BEEF-vdW and r²SCAN+rVV10 are single points on those, with all lengths scaled to each one's own lattice. The face is an ideal one, in a small cell with no other defect, and energies are electronic unless they say otherwise. The slab is Ir56, 10.1 Å thick with its lowest 16 atoms held, in a cell of 0.73 nm² by 23.7 Å. Its k-mesh is 3×3 for structures and 4×4 shifted for energies, which are extrapolated from a Gaussian smearing of 0.2 eV, and have a dipole correction. The slab's runs have no spin, and each state was tested for a magnet from one start in rev-vdW-DF2. Against rev-vdW-DF2's, lengths are +0.7% in RPBE, +0.6% in BEEF-vdW, -0.4% in r²SCAN+rVV10. The guest is counted from ½ H2, in the gas, and the atom that it replaces from solid Ir.", "search": "One Ir atom was replaced in each of 4 of its planes. At each site, PET-MAD relaxed 32 starts up to 1.5 Å off the site, and DFT the lowest one or two that stayed within 2.4 Å of it and left the other atoms on theirs. Any structure in which whole planes of the film had slid was set aside, even if lower, since these values are for the unfaulted film. The guest may be lower between the atoms, on top of the face, or where a neighbour has filled the site, none of which is sought here, and nor is any barrier.", "known_errors": ["Our check against measurements, mostly quoted ones, had only lone atoms in pure metals, with no halogen and only two on a lattice site. It added the interstitials' zero-point energies. For the deepest H's energy against the enthalpy of solution in the bulk, in 14 cases (H), rev-vdW-DF2 was off by a mean 0.11 eV (24% of their mean size), and by 21% in the changes between them, which met our mark. The first figure is 42% in RPBE, 52% in BEEF-vdW and 23% in r²SCAN+rVV10. For the face's state against the deepest, beside the enthalpy of segregation, in 15 cases (C, S, Si and H), rev-vdW-DF2 was off by a mean 0.29 eV (23% of their mean size), and by 56% in the changes between them, which missed our mark. The first figure is 25% in RPBE, 25% in BEEF-vdW and 30% in r²SCAN+rVV10. Those on a lattice site were off by 0.70 eV (50%) and 0.75 eV (79%), against measurements that we had marked beforehand as weak.", "In random samples, the differences between a case's states and tops moved by a mean 0.01 eV (1% of their mean size) and at most 0.10 eV, in 174 cases, with two more k-points each way in rev-vdW-DF2. Lone atoms' formation energies then moved by a mean 0.01 eV (1% of their mean size) and at most 0.14 eV, in 171 cases. The Bader charges' grid wasn't tested.", "Our DFT code, a second code with its own datasets, differed on the energies between states and tops by a mean 0.02 eV (1% of their mean size) and at most 0.14 eV, in 122 cases, and in r²SCAN+rVV10 by a mean 0.02 eV (1% of their mean size) and at most 0.15 eV, in 122 cases. It didn't repeat the formation energies.", "On lattice sites, a larger slab moved those differences in rev-vdW-DF2 by a mean 0.11 eV (13% of their mean size) and at most 0.53 eV, in 18 cases, and the formation energies by a mean 0.09 eV (5% of their mean size) and at most 0.59 eV, in 20 cases.", "Between the atoms, a larger slab moved those differences in rev-vdW-DF2 by a mean 0.08 eV (4% of their mean size) and at most 0.37 eV, in 9 cases, and the formation energies by a mean 0.05 eV (4% of their mean size) and at most 0.20 eV, in 9 cases.", "With three times the starts, on the same potential, 1 of 119 states and 1 of 15 tops were new or over 0.05 eV lower."], "sites": [{"site_under_the_outermost_atoms_Å": 0.0, "the_guest_lies": "at the side of the vacancy, whose own cost these energies include", "formation_energy_eV": {"rev-vdW-DF2": -0.25, "RPBE": -0.18, "BEEF-vdW": -0.11, "r²SCAN+rVV10": -0.38, "range": "0.27 eV, 117% of their mean size", "signs": "agree"}, "energy_over_that_at_4.6_Å_eV": {"rev-vdW-DF2": -2.29, "RPBE": -2.09, "BEEF-vdW": -2.24, "r²SCAN+rVV10": -2.32, "range": "0.23 eV, 10% of their mean size", "signs": "agree"}, "in_rev-vdW-DF2": {"move_off_the_site_Å": 1.73, "height_over_the_clean_face's_outermost_atoms_Å": 0.35, "nearest_neighbours_Å": {"Ir": [1.8, 1.8]}, "bader_charge_e": -0.12, "largest_move_of_a_film_atom_Å": 0.12, "it_and_its_neighbours_Å": "H 0.00 0.00 0.35; Ir -1.23 -0.78 -0.71; Ir 0.52 1.37 -0.71"}}, {"site_under_the_outermost_atoms_Å": 0.7, "the_guest_lies": "at the side of the vacancy, whose own cost these energies include", "formation_energy_eV": {"rev-vdW-DF2": 0.9, "RPBE": 0.9, "BEEF-vdW": 0.94, "r²SCAN+rVV10": 0.82, "range": "0.12 eV, 13% of their mean size", "signs": "agree"}, "energy_over_that_at_4.6_Å_eV": {"rev-vdW-DF2": -1.14, "RPBE": -1.01, "BEEF-vdW": -1.18, "r²SCAN+rVV10": -1.12, "range": "0.17 eV, 15% of their mean size", "signs": "agree"}, "in_rev-vdW-DF2": {"move_off_the_site_Å": 1.65, "height_over_the_clean_face's_outermost_atoms_Å": -0.42, "nearest_neighbours_Å": {"Ir": [1.8, 1.8]}, "bader_charge_e": -0.09, "largest_move_of_a_film_atom_Å": 0.12, "it_and_its_neighbours_Å": "H 0.00 0.00 -0.42; Ir -1.33 -0.71 -1.41; Ir 0.43 1.44 -1.41"}}, {"site_under_the_outermost_atoms_Å": 2.2, "the_guest_lies": "at the side of the vacancy, whose own cost these energies include", "formation_energy_eV": {"rev-vdW-DF2": 1.3, "RPBE": 1.19, "BEEF-vdW": 1.38, "r²SCAN+rVV10": 1.1, "range": "0.28 eV, 23% of their mean size", "signs": "agree"}, "energy_over_that_at_4.6_Å_eV": {"rev-vdW-DF2": -0.75, "RPBE": -0.72, "BEEF-vdW": -0.74, "r²SCAN+rVV10": -0.84, "range": "0.12 eV, 16% of their mean size", "signs": "agree"}, "in_rev-vdW-DF2": {"move_off_the_site_Å": 1.19, "height_over_the_clean_face's_outermost_atoms_Å": -3.36, "nearest_neighbours_Å": {"Ir": [1.81, 1.9, 1.9]}, "bader_charge_e": -0.04, "largest_move_of_a_film_atom_Å": 0.17, "it_and_its_neighbours_Å": "H 0.00 0.00 -3.36; Ir 1.38 -1.12 -3.71; Ir 0.53 1.37 -4.56; Ir -1.23 -0.79 -4.56"}}, {"site_under_the_outermost_atoms_Å": 4.6, "the_guest_lies": "at the side of the vacancy, whose own cost these energies include", "formation_energy_eV": {"rev-vdW-DF2": 2.05, "RPBE": 1.91, "BEEF-vdW": 2.12, "r²SCAN+rVV10": 1.94, "range": "0.21 eV, 10% of their mean size", "signs": "agree"}, "in_rev-vdW-DF2": {"move_off_the_site_Å": 1.19, "height_over_the_clean_face's_outermost_atoms_Å": -5.75, "nearest_neighbours_Å": {"Ir": [1.82, 1.82, 2.01]}, "bader_charge_e": -0.02, "largest_move_of_a_film_atom_Å": 0.07, "it_and_its_neighbours_Å": "H 0.00 0.00 -5.75; Ir 0.67 1.22 -6.91; Ir -1.07 -0.91 -6.91; Ir 1.53 -1.25 -6.11"}}], "doubts": ["Some of these results are doubtful; see the notes after them."], "notes_on_the_results": {"doubts": ["The state at 0.7 Å isn't the lowest that was found. A structure with the guest over 2.4 Å from the site lies 0.19 eV lower, in rev-vdW-DF2 on the structures' mesh, and such structures weren't sought for themselves.", "The state at 2.2 Å isn't the lowest that was found. A structure with the guest over 2.4 Å from the site lies 0.74 eV lower, in rev-vdW-DF2 on the structures' mesh, and such structures weren't sought for themselves."]}, "run_times": ["rev-vdW-DF2 single points on a crystal at several volumes in VASP (1 atoms): 359 s on 16 vCPUs (AMD EPYC).", "RPBE single points on a crystal at several volumes in VASP (1 atoms): 35 s on 16 vCPUs (AMD EPYC).", "BEEF-vdW single points on a crystal at several volumes in VASP (1 atoms): 226 s on 16 vCPUs (Intel Xeon).", "r²SCAN+rVV10 single points on a crystal at several volumes in VASP (1 atoms): 80 s on 16 vCPUs (AMD EPYC).", "a search with the learned potential PET-MAD, 5 runs (56 atoms): 47 to 94 s each on 16 vCPUs (AMD EPYC).", "rev-vdW-DF2 relaxation of a slab in VASP, with the learned potential PET-MAD choosing the steps, 12 runs (56 atoms): 537 to 4,637 s each on 16 vCPUs (AMD EPYC, Intel Xeon).", "rev-vdW-DF2 single point on a slab in VASP, with Bader's charges by critic2, 7 runs (56 atoms): 460 to 689 s each on 16 vCPUs (AMD EPYC, Intel Xeon).", "RPBE, BEEF-vdW and r²SCAN+rVV10 single points on a slab in VASP, 5 runs (56 atoms): 2,451 to 4,133 s each on 16 vCPUs (AMD EPYC, Intel Xeon).", "rev-vdW-DF2 test for spin in VASP, 5 runs (56 atoms): 1,613 to 3,302 s each on 16 vCPUs (AMD EPYC, Intel Xeon).", "rev-vdW-DF2 relaxation of a molecule, and its single points in four functionals, in VASP (2 atoms): 132 s on 16 vCPUs (AMD EPYC)."]}